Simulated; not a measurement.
{"reaction": "Ru(PhEt)(chd) → Ru(chd) + PhEt", "what": "Loss of PhEt from (1,3-cyclohexadiene)(ethylbenzene)ruthenium as a neutral molecule, in the gas", "ligands": {"PhEt": "ethylbenzene", "chd": "1,3-cyclohexadiene"}, "about": "Each species is calculated as one uncharged molecule in vacuum, in its lowest form found, whatever its form in a real solid, liquid or vapour. Molecules are chosen to fill series, and some have never been made.", "series": ["Loss of PhEt from Ru(PhEt)Z (Z neutral) as a neutral molecule, in the gas"], "method": {"program": "The DFT code, in Gaussian basis sets, with all electrons and scalar relativity (X2C).", "structures": "Shapes, conformers and spins were searched with the learned potential OrbMol-v2. The lowest few of each spin were then relaxed in PBE0-D3(BJ), which also gave the harmonic vibrations. That used x2c-TZVPPall on C and H, and the energies' basis on other atoms.", "energies": "Single points on those structures, each with a search for lower electronic states, in x2c-TZVPPall (quadruple zeta from K on) with added diffuse functions, and with no counterpoise correction. Open shells are unrestricted, and so is a singlet where that lowers it. Each species has the spin that is lowest in ωB97M-V, which is the main method. ωB97M(2) is a double hybrid. Its second-order term can fail badly for a partly filled d shell, above all in the first row.", "CCSD(T)": "On restricted Hartree–Fock orbitals, in x2c-TZVPPall, plus MP2's change on going to x2c-QZVPPall with added diffuse functions. Hf to Hg instead have cc-pwCVTZ-PP and cc-pwCVQZ-PP, with core potentials. The valence is correlated, with any shells just under it, and the rest is frozen. It isn't extrapolated to a complete basis.", "thermal_terms": "An ideal gas at 1 bar, of rigid rotors with PBE0-D3(BJ)'s unscaled harmonic vibrations. The entropy of modes under about 100 cm⁻¹ is damped by Grimme's formula. Only one conformer counts, so entropies and free energies of floppy molecules are rough. All the methods share these terms, and the spin–orbit shift.", "charges_and_bond_orders": "Intrinsic charges and spin populations come from the DFT code's own form of intrinsic atomic orbitals, and bond orders are Wiberg–Mayer indices in similar orbitals.", "spin_orbit_coupling": "Its shift is that of self-consistent two-component PBE0, in a triple-zeta basis with spin–orbit core potentials on heavy atoms. A light degenerate radical has its first-order lowering instead, and a free F, Cl or Br atom has its hydride's shift plus that lowering (an atom's from the DFT code's built-in PBE atom)."}, "check_against_measurements": "This reaction counts as unchecked, as the check had too few cases like it. On 25 measured binding enthalpies of neutral ligands (mostly CO on transition metals, and amines and ethers on group 13), ωB97M-V is off by a mean of 13 kJ/mol (12%), and misses the marks that were set beforehand.", "check_of_the_search": "Of 139 random reactions that were searched again, with 2.5 times the effort and other random starts, 0 of 263 species and 2 of 32 saddles came out over 4 kJ/mol lower. The largest fall in a barrier was 41 kJ/mol (13%). The reaction enthalpies moved by a mean of 0.1 kJ/mol (0.04%). That leaves out 1 whose repeat hadn't ended.", "doubts": ["Some of these results are doubtful; see the notes after them."], "products_less_reactants": {"enthalpy_at_298_K_kJ_per_mol": {"ωB97M-V": 307.3, "PBE0-D3(BJ)": 305.6, "r²SCAN-D4": 313.9, "ωB97M(2)": 363.6, "CCSD(T)": 340.7}, "agreement": "The 5 values agree on its sign. They span 58 kJ/mol, or 19% of ωB97M-V's.", "its_parts_kJ_per_mol": {"ωB97M-V electronic energy": 313.7, "spin–orbit shift": -0.4, "PBE0-D3(BJ) zero-point energy": -6.9, "heating to 298 K": 0.9}, "PBE0-D3(BJ)_entropy_at_298_K_J_per_mol_K": 197, "ωB97M-V_Gibbs_energy_at_1_bar_kJ_per_mol": {"298 K": 248, "500 K": 207, "700 K": 167}, "D3(BJ)_dispersion's_part_of_PBE0's_value_kJ_per_mol": 22.4}, "the_broken_bond_in_PBE0-D3(BJ)": {"ligand": "PhEt", "binds": "by 6 of its 6 possible donor atoms", "distances_Å": {"Ru–C": [2.192, 2.197, 2.201, 2.208, 2.21, 2.235]}, "sum_of_those_bonds'_orders": 1.83, "ligand's_intrinsic_charge_e": -0.17, "ligand's_Bader_charge_e": -0.2, "electronic_energy_to_part_the_unrelaxed_fragments_kJ_per_mol": 341, "their_relaxation_afterwards_kJ_per_mol": {"the rest": -16, "the ligand": -11}}, "ceilings_on_the_rate": {"method": "A rough ceiling, as no path was searched: the equilibrium constant, times the rate at which the two products would rejoin if every collision of hard spheres 5 Å across did so, and at most kT/h. A barrier to rejoining, a change of spin or the need to line up makes the real rate lower, perhaps by powers of ten. It's the forward rate alone, in the high-pressure limit, so a small molecule at a reactor's pressure can be far slower, and a surface far faster. The rates aren't checked against measurements, and an error of 10 kJ/mol changes one 8-fold at 300 °C. The methods share their entropies, whose error can be tenfold too, and isn't in the spread.", "200 °C": {"log10_of_the_rate_per_s": {"ωB97M-V": -13.8, "PBE0-D3(BJ)": -13.6, "r²SCAN-D4": -14.5, "ωB97M(2)": -20.0, "CCSD(T)": -17.5}, "spread_across_methods_in_powers_of_ten": 6.4, "in_ωB97M-V": {"set_by": "the products' parting", "ΔH_kJ_per_mol": 305, "log10_of_the_prefactor_of_exp(−ΔH/RT)_per_s": 19.8}}, "300 °C": {"log10_of_the_rate_per_s": {"ωB97M-V": -7.9, "PBE0-D3(BJ)": -7.8, "r²SCAN-D4": -8.5, "ωB97M(2)": -13.1, "CCSD(T)": -11.0}, "spread_across_methods_in_powers_of_ten": 5.3, "in_ωB97M-V": {"set_by": "the products' parting", "ΔH_kJ_per_mol": 303, "log10_of_the_prefactor_of_exp(−ΔH/RT)_per_s": 19.7}}, "400 °C": {"log10_of_the_rate_per_s": {"ωB97M-V": -3.8, "PBE0-D3(BJ)": -3.7, "r²SCAN-D4": -4.3, "ωB97M(2)": -8.2, "CCSD(T)": -6.4}, "spread_across_methods_in_powers_of_ten": 4.5, "in_ωB97M-V": {"set_by": "the products' parting", "ΔH_kJ_per_mol": 302, "log10_of_the_prefactor_of_exp(−ΔH/RT)_per_s": 19.6}}}, "species": [{"species": "Ru(PhEt)(chd)", "name": "(1,3-cyclohexadiene)(ethylbenzene)ruthenium", "formula": "C14H18Ru", "spin": "singlet", "spins_tried": ["singlet", "triplet"], "starts_relaxed": {"by the learned potential": 38, "by DFT, until clearly higher": 5}, "in_PBE0-D3(BJ)": {"bonds_to_the_centre": [{"ligand": "PhEt", "count": 1, "binds": "by 6 of its 6 possible donor atoms", "distances_Å": {"Ru–C": [2.192, 2.197, 2.201, 2.208, 2.21, 2.235]}, "sum_of_those_bonds'_orders": 1.83, "ligand's_intrinsic_charge_e": -0.17}, {"ligand": "chd", "count": 1, "binds": "by 4 of its 4 possible donor atoms", "distances_Å": {"Ru–C": [2.118, 2.122, 2.143, 2.153]}, "sum_of_those_bonds'_orders": 1.97, "ligand's_intrinsic_charge_e": -0.41}], "angles_degrees": {"PhEt–Ru–chd": [176]}, "centre's_charge_e": {"intrinsic": 0.58, "Bader": 0.62}, "dipole_moment_D": 1.98, "highest_filled_level_eV": -5.34, "orbital_gap_eV": 5.06, "zero_point_energy_kJ_per_mol": 745.1, "entropy_at_298_K_J_per_mol_K": 487, "strongest_harmonic_infrared_bands_[cm⁻¹,km/mol]": [[3001, 30], [3016, 157], [3080, 39], [3129, 114], [3197, 34]], "atoms_Å": "Ru 0.000 0.000 0.000; C -0.854 -3.108 3.376; C -0.047 -2.541 2.214; C -0.667 -1.296 1.659; C -1.607 -1.370 0.605; C -2.183 -0.181 0.090; C -1.854 1.077 0.629; C -0.883 1.157 1.652; C -0.323 -0.027 2.186; H -0.927 -2.385 4.191; H -0.390 -4.014 3.769; H -1.870 -3.356 3.062; H 0.972 -2.319 2.541; H 0.036 -3.283 1.416; H -1.862 -2.330 0.176; H -2.857 -0.240 -0.755; H -2.282 1.977 0.208; H -0.578 2.120 2.039; H 0.430 0.035 2.962; C 1.968 -1.727 -1.567; C 0.992 -1.213 -2.624; C 0.301 0.038 -2.131; C 1.054 1.073 -1.496; C 1.965 0.599 -0.517; C 1.947 -0.822 -0.357; H 2.987 -1.791 -1.972; H 1.700 -2.740 -1.257; H 1.510 -1.008 -3.570; H 0.236 -1.970 -2.849; H -0.533 0.369 -2.746; H 0.883 2.131 -1.653; H 2.532 1.274 0.113; H 2.485 -1.207 0.507"}}, {"species": "Ru(chd)", "name": "(1,3-cyclohexadiene)ruthenium", "formula": "C6H8Ru", "spin": "singlet", "spins_tried": ["singlet", "triplet", "quintet"], "starts_relaxed": {"by the learned potential": 54, "by DFT, until clearly higher": 3}, "in_PBE0-D3(BJ)": {"bonds_to_the_centre": [{"ligand": "chd", "count": 1, "binds": "by 4 of its 4 possible donor atoms", "distances_Å": {"Ru–C": [2.034, 2.034, 2.064, 2.064]}, "sum_of_those_bonds'_orders": 2.75, "ligand's_intrinsic_charge_e": -0.24}], "centre's_charge_e": {"intrinsic": 0.24, "Bader": 0.33}, "dipole_moment_D": 2.03, "highest_filled_level_eV": -4.69, "orbital_gap_eV": 3.27, "zero_point_energy_kJ_per_mol": 325.4, "entropy_at_298_K_J_per_mol_K": 334, "strongest_harmonic_infrared_bands_[cm⁻¹,km/mol]": [[3007, 29], [3022, 99], [3080, 37], [3104, 58], [3177, 22]], "atoms_Å": "Ru 0.000 0.000 0.000; C 2.255 0.757 -1.759; C 1.434 2.042 -1.589; C 0.570 1.952 -0.350; C 1.118 1.454 0.880; C 1.884 0.257 0.722; C 1.953 -0.209 -0.634; H 3.330 0.975 -1.790; H 2.015 0.276 -2.711; H 2.085 2.924 -1.532; H 0.789 2.198 -2.458; H -0.175 2.741 -0.253; H 0.890 1.856 1.861; H 2.263 -0.291 1.579; H 2.354 -1.213 -0.773"}}, {"species": "PhEt", "name": "ethylbenzene", "formula": "C8H10", "smiles": "CCc1ccccc1", "spin": "singlet"}], "notes_on_the_results": {"doubts": ["ωB97M-V's reaction energy is 33 kJ/mol below CCSD(T)'s 347 (both electronic), so the main value is unsure.", "The reaction energy by ωB97M(2) lies 50 kJ/mol outside the range of ωB97M-V, PBE0-D3(BJ) and r²SCAN-D4. Either side may be wrong, as where one determinant describes a species badly."]}, "run_times": ["search over shapes, conformers and spins, with the learned potential OrbMol-v2, 3 runs (15 to 33 atoms): 34 to 391 s each on 4 vCPUs (AMD EPYC).", "PBE0-D3(BJ) relaxations and vibrations, in the DFT code (33 atoms): 629 s on 16 vCPUs (AMD EPYC).", "single points in four functionals, with PBE0's charges and bond orders, in the DFT code (33 atoms): 288 s on 16 vCPUs (AMD EPYC).", "PBE0-D3(BJ) relaxations and vibrations, in the DFT code, 2 runs (15 to 18 atoms): 66 to 319 s each on 8 vCPUs (AMD EPYC).", "single points in four functionals, with PBE0's charges and bond orders, in the DFT code, 2 runs (15 to 18 atoms): 55 to 548 s each on 8 vCPUs (AMD EPYC).", "PBE0 single points without and with spin–orbit coupling, in the DFT code (33 atoms): 20 s on 16 vCPUs (AMD EPYC).", "CCSD(T) in a triple-zeta basis, and MP2 in a quadruple-zeta one, in the DFT code (33 atoms): 146 s on one H200.", "PBE0 single points without and with spin–orbit coupling, in the DFT code, 2 runs (15 to 18 atoms): 8 to 37 s each on 4 vCPUs (AMD EPYC).", "CCSD(T) in a triple-zeta basis, and MP2 in a quadruple-zeta one, in the DFT code, 2 runs (15 to 18 atoms): 154 to 251 s each on 16 vCPUs (AMD EPYC).", "PBE0-D3(BJ) single points of the two unrelaxed fragments, in the DFT code (15 atoms): 34 s on 8 vCPUs (AMD EPYC)."]}